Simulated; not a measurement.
{"material": "amorphous Fe₆₀Co₂₀B₂₀", "nominal_atomic_percent": {"B": 20, "Co": 20, "Fe": 60}, "how_its_cells_were_made": "The learned potential PET-OMat-S 1.0 cooled 4 melts of about 100 atoms (starting temperature 2600 to 2900 K) at 72 to 78 K/ps, with its pressure corrected to DFT's, to 45% of their starting temperature, and then to 300 K in a few ps. VASP, in r²SCAN at one k-point, with collinear spin from a ferromagnetic start, then relaxed each glass's atoms and volume at 0 K. So fast a quench leaves more disorder than a real glass has, and the composition may really crystallise or unmix.", "cell": "Number 2 of 4. One cell's values scatter about the glass's.", "atoms_in_the_cell": {"B": 20, "Co": 20, "Fe": 60}, "structure": {"method": "A learned potential's quench, relaxed in r²SCAN by VASP.", "cubic_cell_side_angstrom": 10.149, "positions_angstrom": {"B": [[8.59, 8.9, 8.37], [2.23, 6.44, 9.24], [9.71, 3.27, 3.56], [3.28, 6.73, 3.6], [0.29, 7.57, 5.83], [5.11, 9.06, 3.47], [5.23, 5.1, 1.5], [3.35, 7.07, 6.55], [1.44, 3.01, 0.42], [5.87, 1.75, 4.08], [5.12, 4.43, 6.81], [6.44, 7.95, 5.97], [9.26, 3.93, 7.57], [8.39, 5.71, 1.12], [2.37, 3.87, 4.6], [5.86, 0.98, 8.34], [0.3, 8.01, 4.04], [1.21, 5.17, 2.01], [2.47, 1.03, 5.45], [1.44, 7.97, 8.82]], "Co": [[2.96, 8.91, 3.44], [2.1, 7.42, 5.0], [8.14, 7.67, 10.13], [7.03, 4.08, 0.76], [6.5, 6.6, 1.26], [1.46, 6.94, 2.73], [9.6, 5.14, 2.83], [7.14, 9.97, 9.44], [2.72, 9.98, 1.17], [5.17, 6.63, 7.23], [1.15, 3.91, 6.68], [1.56, 6.75, 7.23], [5.06, 2.9, 8.3], [3.75, 2.51, 4.03], [9.67, 7.21, 8.43], [0.12, 2.76, 8.96], [0.31, 9.18, 7.39], [0.68, 9.28, 2.44], [7.12, 0.98, 2.56], [4.48, 3.8, 0.19]], "Fe": [[0.24, 6.37, 0.52], [2.31, 4.8, 0.4], [9.26, 2.05, 6.82], [5.13, 5.86, 3.47], [2.61, 2.73, 8.85], [4.46, 7.75, 2.02], [7.81, 3.09, 2.85], [0.62, 9.93, 5.05], [3.4, 2.98, 6.33], [5.96, 5.13, 8.93], [7.54, 2.39, 8.58], [8.65, 9.39, 3.74], [4.62, 7.81, 5.04], [8.46, 5.09, 9.2], [5.48, 9.28, 7.24], [9.79, 3.93, 0.87], [6.78, 5.96, 5.52], [0.19, 8.89, 10.12], [6.47, 9.04, 1.64], [6.79, 7.69, 3.73], [3.71, 5.29, 5.4], [8.97, 7.53, 2.21], [8.47, 8.38, 6.02], [2.13, 0.94, 3.24], [6.5, 9.86, 4.82], [0.75, 4.99, 8.68], [3.39, 5.05, 8.04], [5.41, 3.23, 2.45], [1.36, 1.31, 7.15], [5.98, 3.78, 4.8], [2.06, 10.08, 9.08], [0.99, 5.33, 4.67], [7.67, 0.27, 7.1], [5.81, 7.93, 9.47], [9.47, 0.62, 8.93], [3.81, 0.86, 7.56], [0.75, 1.18, 0.81], [5.92, 1.77, 0.35], [4.55, 10.04, 9.85], [7.32, 5.34, 3.06], [7.4, 7.04, 7.79], [1.38, 3.23, 2.61], [2.33, 7.79, 0.69], [8.69, 9.88, 1.23], [9.73, 1.32, 2.89], [4.29, 0.33, 4.98], [3.22, 2.22, 1.28], [5.94, 1.84, 6.29], [4.2, 6.27, 10.14], [7.22, 4.2, 7.05], [3.53, 8.05, 8.45], [4.75, 0.65, 2.5], [2.61, 9.18, 6.46], [8.76, 4.03, 5.2], [8.96, 6.64, 4.48], [9.36, 5.8, 6.68], [8.43, 2.02, 0.63], [0.92, 2.38, 4.91], [3.23, 4.75, 2.68], [8.09, 1.64, 4.8]]}}, "density": {"method": "The volume that VASP's r²SCAN gave after the learned potential's quench.", "known_error": "Against 31 measured amorphous metals it was 3% high on average, and its root-mean-square error in a change was 9%.", "g_per_cm3": 7.54}}